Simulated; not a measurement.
{"formula": "Co2ThPaO8", "space_group": "I-4m2", "property": "effective masses", "method": {"name": "r²SCAN+U without spin–orbit coupling or phonons, as the bare bands' conductivity masses, averaged over each edge's carriers at 300 K", "program": "The DFT code and BoltzTraP2 26.3.1"}, "notes": ["A carrier's mass is the harmonic mean over directions.", "The distance to the next band is the least at one k-point, among the states within 0.1 eV of the edge.", "The masses are averaged over magnetic domains.", "The moments are held in their order, which a real crystal may have lost at 300 K. Another order, even of nearly the same energy, can halve or double a heavy mass.", "These masses can depend strongly on the U, and with the same U two codes differed by a quarter in one of our tests. Real carriers in such a crystal may hop as small polarons, which are left out.", "In reality an actinide's 5f bands are much changed by spin–orbit coupling and by correlation, which are left out, so the figures for any edge that is made of them are only a rough guide.", "The remaining notes are on the crystal's structure and ground state.", "Few compounds of Pa have been made, so a missing competing phase is likelier than usual.", "In our tests on oxides, the gap in r²SCAN with a U missed measured ones by 0.5 eV on average, and was about as often too wide as too narrow.", "r²SCAN+U can choose the wrong magnetic order, or give one to a crystal that really has none."], "caution": "Some of these results are doubtful; see the notes after them.", "structure": {"cell": {"a": 7.118, "c": 6.592}, "sites": [["Co", "2a", 0, 0, 0], ["Co", "2c", 0, 0.5, 0.25], ["Th", "2b", 0, 0, 0.5], ["Pa", "2d", 0, 0.5, 0.75], ["O", "8i", 0.1942, 0, 0.1891], ["O", "8i", 0.3211, 0, 0.5622]], "relaxed_in": "r²SCAN+U (U = 2.3 eV on Co)", "starting_structure": "a calculated one from the Alexandria database"}, "values": {"electron_mass_mₑ": 19, "electron_masses_by_direction_mₑ": {"in the ab plane": 19, "along c": 20}, "electron_density_of_states_mass_mₑ": 11, "effective_density_of_conduction_states_at_300_K_per_cm3": 9.4e+20, "distance_to_the_next_conduction_band_of_its_spin_eV": 0.32, "hole_mass_mₑ": 4.9, "hole_masses_by_direction_mₑ": {"in the ab plane": 4.2, "along c": 7.1}, "hole_density_of_states_mass_mₑ": 5.1, "effective_density_of_valence_states_at_300_K_per_cm3": 2.9e+20, "distance_to_the_next_valence_band_of_its_spin_eV": 0.13}, "ground_state": {"method": "r²SCAN+U", "program": "dft", "energy_above_hull_meV_per_atom": 156, "magnetic_order": "antiferromagnetic", "kind_of_order_is_decided_in_this_method": false}, "notes_on_the_results": {"notes": ["The gap of these bands, 0.97 eV, is well under HSE06's, 2.08, but HSE06 can overstate the gaps of such compounds, so either may be the nearer.", "The magnetic cell is twice as large as the crystal's primitive cell. That folds the bands, so the next band can be the same one, brought from another wavevector.", "The remaining notes are on the crystal's structure and ground state.", "The magnetic order is undecided, since the states that were compared may fill their orbitals differently."], "on_the_method": {"known_error": "We have no test on magnets or on bands as narrow as its electrons' and holes', whose masses depend strongly on the functional and the U, and whose real carriers often hop as small polarons."}}, "run_times": {"this_property": ["r²SCAN+U single point with band energies, 5 runs (24 atoms, 108 k-points, spin-polarised): from 99 s (bands at 29 k-points) to 8.6 min (bands at 320 k-points) on 16 vCPUs (Intel Xeon), summing to 27 min.", "BoltzTraP2, band interpolation and Boltzmann transport (24 atoms, 12 bands, 280 irreducible k-points): 9 s on 4 vCPUs (AMD EPYC).", "Together these used 7.1 vCPU-hours."]}}